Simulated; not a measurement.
{"material": "P4₂/mnm RuO₂(110) on Fm-3m NbN(100)", "family": "joints between two conductors", "design": {"substrate": "NbN", "film": "RuO2", "fit": 1}, "method": "One abrupt interface between two stoichiometric slabs in vacuum, at 0 K, with the film strained to the substrate. Indices are on the axes of each space group's standard setting. Each crystal was relaxed beforehand in r²SCAN+rVV10 in VASP. The learned potential PET-MAD ranked its faces and endings, and with D3 chose the arrangement, and but for magnetic metals and some other magnets set the film's thinning and inner displacements and each slab's far face, which DFT holds as they are. r²SCAN+rVV10 in our DFT code (PAW, 480 eV, dipole correction) relaxed up to 6 Å on each side of the interface, and the same atoms of each slab alone, for up to three pairs of endings. The values are those of the pair with the highest work of separation less the cost of its two cuts, which is the potential's less what the bare slabs gain in DFT.", "check_against_measurements": {"summary": "The works were compared with published values for 30 pairs. The 6 pairs of solid elements, whose values rest on estimated surface energies, were 0.27 J/m² off (root mean square), but the 24 of a metal on a carbide, nitride or boride, mostly measured as liquid drops and then raised by 28% (the median by which the solid metals' calculated surface energies exceed their liquids' measured surface tensions), were 1.3 J/m² too high on average, and their differences hardly beat predicting none (1.15 against 1.26 J/m²). The work functions of 41 faces, nearly all of elements, were 0.31 eV off, and 0.11 eV too low on average. Works between other compounds, and the distance, are unchecked. About a fifth of the library was added after this comparison: most of its magnets, ordered alloys and semimetals, every crystal of over 24 atoms, and those with Pr, Nd or a noble gas.", "properties": {"work of separation": {"bar": "missed, with an error in a change of 1.18 J/m², against a bar of 0.45 and 1.44 for predicting no change", "least_change_taken_as_resolved": "1.45 J/m²"}, "contact potential": {"bar": "missed, with an error in a change of 0.41 eV, against a bar of 0.30 and 0.82 for predicting no change", "least_change_taken_as_resolved": "0.45 eV"}}}, "warnings": ["Nothing tests how far the two crystals would react in time, or whether this interface could be grown. Other faces, endings or oxygen contents can give very different values."], "substrate": {"formula": "NbN", "space_group": "Fm-3m", "lattice_lengths_A": [4.404, 4.404, 4.404], "face": "(100)", "cells_in_the_ending": 1, "outer_planes_before_relaxing": "NbN, NbN at 2.2 Å", "on_the_relaxed_bare_face": "each element's outermost atom lies at a depth of 0.0 Å for N and 0.4 Å for Nb", "bare_work_function_eV": 3.21}, "film": {"formula": "RuO2", "space_group": "P4_2/mnm", "lattice_lengths_A": [4.469, 4.469, 3.11], "face": "(110)", "cells_in_the_ending": 1, "outer_planes_before_relaxing": "O, Ru₂O₂ at 1.2 Å, O at 2.5 Å", "on_the_relaxed_bare_face": "each element's outermost atom lies at a depth of 0.0 Å for O and 1.1 Å for Ru", "note": "The lattice lengths are the unstrained crystal's, and the bare levels the strained film's.", "bare_work_function_eV": 5.45}, "fit": "1 cell of RuO₂(110) on 2 of NbN(100), with [001] along [011], in 19.4 Å² and 48 atoms; the film is strained by +0.1% and −1.4% in the plane and +0.2% along its normal", "values": {"work_of_separation_J_per_m2": 3.02, "shortest_distance_across_A": 1.85, "contact_potential_eV": 2.24}, "standard_errors": {}, "definitions": {"work_of_separation_J_per_m2": "The energy to part the interface into two relaxed slabs, with the film still strained.", "shortest_distance_across_A": "The shortest distance between an atom of the substrate and one of the film.", "contact_potential_eV": "The film's work function less the substrate's, on the bare faces that join."}, "search": ["the learned potential PET-MAD, with D3's dispersion, relaxed 32 placings, and has a work of separation of 2.64 J/m² for this one", "NbN ends, before relaxing and in one cell of its face, in NbN, NbN at 2.2 Å", "RuO₂ ends, before relaxing and in one cell of its face, in O, Ru₂O₂ at 1.2 Å, O at 2.5 Å"], "other_endings": [], "bonding": "shortest distance across 1.85 Å (O–Nb, the film's atom first); contacts within 1.17 times their covalent radii and 0.7 Å of both atoms' shortest: O–Nb 5.2 per nm² at 1.85 Å, Ru–Nb 5.2 per nm² at 2.28 Å", "structure": {"cell_A": [[3.114, 0.0, 0.0], [0.0, 6.229, 0.0], [0.0, 0.0, 38.4]], "symbols": "Nb N Nb N Nb N Nb N Nb N Nb N Nb N Nb N Nb N Nb N Nb N Nb N O Ru Ru O O O O Ru Ru O O O O Ru Ru O O O O Ru Ru O O O", "substrate_atoms": 24, "positions_from_the_learned_potential_A": [[1.56, 1.56, 6.97], [0.01, 0.0, 6.69], [0.0, 0.0, 8.89], [1.56, 1.56, 9.08], [1.56, 1.56, 11.25], [0.0, -0.0, 11.25], [0.03, 0.07, 13.58], [1.59, 1.65, 13.37], [1.57, 1.48, 15.6], [0.01, 0.0, 15.82], [0.02, 0.01, 18.27], [1.57, 1.54, 17.81], [1.56, 4.67, 6.97], [0.01, 3.12, 6.69], [0.0, 3.12, 8.89], [1.56, 4.67, 9.08], [1.56, 4.67, 11.25], [0.0, 3.11, 11.25], [0.04, 3.24, 13.54], [1.59, 4.77, 13.35], [1.57, 4.76, 15.59], [0.01, 3.12, 15.71], [0.0, 3.13, 17.93], [1.57, 4.7, 17.8], [0.02, 0.03, 31.71], [0.02, 3.14, 30.43], [1.58, 0.02, 30.61], [1.58, 4.32, 30.57], [1.58, 1.96, 30.57], [0.02, 0.02, 29.32], [0.02, 3.14, 28.56], [0.02, 0.02, 27.38], [1.58, 3.14, 27.35], [1.58, 1.22, 27.36], [1.58, 5.05, 27.36], [0.02, 3.14, 26.13], [0.02, 0.02, 25.43], [0.02, 3.14, 24.21], [1.58, 0.02, 24.16], [1.58, 4.33, 24.19], [1.58, 1.94, 24.19], [0.02, 0.02, 22.99], [0.02, 3.14, 22.27], [0.02, 0.02, 20.64], [1.57, 3.14, 21.09], [1.57, 1.24, 20.86], [1.58, 5.03, 20.86], [0.02, 3.13, 19.78]], "relaxed_positions_A": [[1.56, 1.56, 6.97], [0.01, 0.0, 6.69], [0.0, 0.0, 8.89], [1.56, 1.56, 9.08], [1.56, 1.56, 11.25], [0.0, 0.0, 11.25], [0.0, -0.01, 13.43], [1.56, 1.59, 13.39], [1.56, 1.55, 15.64], [-0.0, 0.0, 15.65], [-0.0, 0.0, 18.37], [1.56, 1.51, 17.86], [1.56, 4.67, 6.97], [0.01, 3.12, 6.69], [0.0, 3.12, 8.89], [1.56, 4.67, 9.08], [1.56, 4.67, 11.25], [0.0, 3.11, 11.25], [0.0, 3.1, 13.72], [1.56, 4.62, 13.39], [1.56, 4.69, 15.65], [-0.0, 3.12, 15.86], [0.0, 3.11, 18.01], [1.56, 4.73, 17.86], [-0.01, 0.0, 31.81], [0.0, 3.11, 30.54], [1.55, -0.0, 30.71], [1.56, 4.3, 30.68], [1.56, 1.93, 30.68], [0.0, 0.0, 29.42], [-0.0, 3.11, 28.67], [-0.0, 0.0, 27.48], [1.56, 3.11, 27.45], [1.56, 1.2, 27.47], [1.56, 5.03, 27.47], [-0.0, 3.11, 26.23], [-0.0, -0.0, 25.53], [-0.0, 3.11, 24.33], [1.56, -0.0, 24.25], [1.56, 4.32, 24.31], [1.56, 1.91, 24.31], [-0.0, 0.0, 23.08], [-0.0, 3.11, 22.39], [-0.0, 0.0, 20.64], [1.56, 3.12, 21.22], [1.56, 1.25, 20.91], [1.56, 4.99, 20.91], [-0.0, 3.12, 19.86]], "largest_force_eV_per_A": 0.063}, "run_times": ["structure search with the learned potential PET-MAD and D3 (48 atoms): 139 s on 16 vCPUs (AMD EPYC).", "r²SCAN+rVV10 relaxation of a slab in our DFT code, 4 runs (24 to 48 atoms): 53 to 382 s each on 16 vCPUs (AMD EPYC).", "r²SCAN+rVV10 single point of a slab in our DFT code, 3 runs (24 to 48 atoms): 20 to 53 s each on 16 vCPUs (AMD EPYC, Intel Xeon)."]}